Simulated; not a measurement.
{"formula": "C22H38Cl2O8P2Pt", "space_group": "P-1", "property": "relaxed structure and formation energy", "method": {"name": "r²SCAN+rVV10", "program": "dft", "known_error": "On molecular and organic crystals with hydrogen in our tests, none with a Hubbard U, it put 14 formation energies 0.1 eV per atom below their measured enthalpies, and made volumes 5% too small, on average. Its competing phases and elements may have used any of our builds. Put on one zero, their energies agreed within 0.13 meV per atom in nine of ten, but about one magnetic run in fifty ended in another state."}, "notes": ["The values with spin–orbit coupling rest on a further run, with no atom moved. All the others leave it out.", "The hull is built from a list of measured and predicted phases of these elements, in the same method. Most of those were relaxed by a learned potential and then loosely by DFT, which in a few left the potential's cell as it was.", "In our tests the cohesive energies of 22 transition metals missed by 0.4 eV per atom on average, and a compound carries its elements' errors in proportion.", "The formation energy leaves out zero-point energy, which matters with so much hydrogen.", "The cohesive energy is relative to free atoms, and not to free molecules.", "An organic compound can lie far above the hull and still keep, since its bonds change only over high barriers.", "The groups are judged by their atoms' distances, and leave out bonds to metals.", "A label such as H1 counts that element's sites, in the structure's order.", "Our list of phases has no other structure of this formula, so none was compared.", "In a crystal of molecules, the gap in r²SCAN+rVV10 was typically 35 to 45% narrower than by G₀W₀ in our tests.", "With spin–orbit coupling a gap in r²SCAN+rVV10 is usually too narrow, so it needn't be nearer the real one than the gap without."], "structure": {"cell": {"a": 7.822, "b": 8.03, "c": 11.628, "alpha": 78.2, "beta": 89.2, "gamma": 66.76}, "sites": [["Pt", "1a", 0, 0, 0], ["H", "2i", 0.0009, 0.9703, 0.696], ["H", "2i", 0.0772, 0.3029, 0.5834], ["H", "2i", 0.088, 0.8883, 0.4465], ["H", "2i", 0.1295, 0.6819, 0.7035], ["H", "2i", 0.1576, 0.1958, 0.7336], ["H", "2i", 0.1288, 0.5761, 0.9612], ["H", "2i", 0.1956, 0.5579, 0.588], ["H", "2i", 0.2422, 0.9347, 0.3445], ["H", "2i", 0.2381, 0.3385, 0.0308], ["H", "2i", 0.2871, 0.4459, 0.7355], ["H", "2i", 0.3438, 0.0136, 0.0953], ["H", "2i", 0.3736, 0.4724, 0.9958], ["H", "2i", 0.3921, 0.242, 0.2297], ["H", "2i", 0.4141, 0.278, 0.5409], ["H", "2i", 0.4121, 0.7004, 0.5525], ["H", "2i", 0.4211, 0.1461, 0.9061], ["H", "2i", 0.4866, 0.8993, 0.2302], ["H", "2i", 0.4988, 0.4017, 0.2185], ["H", "2i", 0.4991, 0.8721, 0.5593], ["C", "2i", -0.0021, 0.508, 0.3004], ["C", "2i", 0.0412, 0.3021, 0.6748], ["C", "2i", 0.1152, 0.909, 0.3534], ["C", "2i", 0.1327, 0.739, 0.3091], ["C", "2i", 0.1643, 0.548, 0.6802], ["C", "2i", 0.2119, 0.5185, 0.1463], ["C", "2i", 0.2398, 0.4754, 0.0255], ["C", "2i", 0.3165, 0.4051, 0.3604], ["C", "2i", 0.3698, 0.3829, 0.2365], ["C", "2i", 0.4543, 0.8849, 0.1425], ["C", "2i", 0.4644, 0.2682, 0.4536], ["P", "2i", 0.1855, 0.7586, 0.1503], ["O", "2i", 0.039, 0.5058, 0.1803], ["O", "2i", 0.1506, 0.3731, 0.3788], ["O", "2i", 0.289, 0.5855, 0.3769], ["O", "2i", 0.4006, 0.7315, 0.1534], ["Cl", "2i", 0.2453, 0.8911, 0.8835]], "relaxed_in": "r²SCAN+rVV10", "before_relaxation": {"source": "a measured one from the Crystallography Open Database", "space_group": "P-1", "cell": {"a": 8, "b": 8.146, "c": 11.683, "alpha": 78.09, "beta": 89.25, "gamma": 65.71}, "sites": [["Pt", "1a", 0, 0, 0], ["H", "2i", 0.0118, 0.9908, 0.6862], ["H", "2i", 0.0749, 0.308, 0.598], ["H", "2i", 0.0843, 0.8789, 0.4386], ["H", "2i", 0.1154, 0.6708, 0.7119], ["H", "2i", 0.1418, 0.2121, 0.7335], ["H", "2i", 0.1538, 0.5749, 0.9655], ["H", "2i", 0.1811, 0.5627, 0.6082], ["H", "2i", 0.2058, 0.9336, 0.341], ["H", "2i", 0.2572, 0.3589, 0.023], ["H", "2i", 0.2592, 0.4585, 0.7409], ["H", "2i", 0.3292, 0.0087, 0.1076], ["H", "2i", 0.371, 0.4829, 0.9995], ["H", "2i", 0.4012, 0.2591, 0.2272], ["H", "2i", 0.4052, 0.269, 0.5296], ["H", "2i", 0.4378, 0.6941, 0.5428], ["H", "2i", 0.4588, 0.1228, 0.8982], ["H", "2i", 0.4619, 0.9083, 0.2258], ["H", "2i", 0.4833, 0.4095, 0.2223], ["H", "2i", 0.4934, 0.8548, 0.5617], ["C", "2i", 0.0067, 0.5064, 0.2946], ["C", "2i", 0.0376, 0.3078, 0.6792], ["C", "2i", 0.099, 0.9042, 0.3543], ["C", "2i", 0.1276, 0.7378, 0.3074], ["C", "2i", 0.1512, 0.5515, 0.6903], ["C", "2i", 0.2189, 0.5217, 0.1448], ["C", "2i", 0.2533, 0.4809, 0.0221], ["C", "2i", 0.3164, 0.4047, 0.3574], ["C", "2i", 0.3716, 0.3864, 0.2354], ["C", "2i", 0.4337, 0.8961, 0.1475], ["C", "2i", 0.4603, 0.2693, 0.4542], ["P", "2i", 0.1828, 0.7604, 0.1512], ["O", "2i", 0.0494, 0.5061, 0.1745], ["O", "2i", 0.1571, 0.3706, 0.373], ["O", "2i", 0.2806, 0.5847, 0.3774], ["O", "2i", 0.3874, 0.7387, 0.1581], ["Cl", "2i", 0.2438, 0.901, 0.8869]]}}, "values": {"formation_energy_eV_per_atom": -0.362, "energy_above_hull_meV_per_atom": 172, "cohesive_energy_eV_per_atom": 4.43, "band_gap_eV": 3.29, "gap_is_direct": false, "least_direct_gap_eV": 3.31, "density_g_per_cm3": 1.92, "volume_Å3_per_atom": 8.97, "magnetic_order": "none", "formation_energy_with_spin_orbit_eV_per_atom": -0.361, "band_gap_with_spin_orbit_eV": 3.16, "least_direct_gap_with_spin_orbit_eV": 3.18, "covalent_groups_of_non_metals_per_formula_unit": {"C11H19O4P": 2}, "dimensions_of_bonding": 0, "is_polar": false, "nearest_neighbours_Å": {"H–C": 1.09, "C–O": 1.42, "P–O": 1.61, "Pt–Cl": 2.32}, "neighbours": {"Pt": "2 Cl at 2.32 Å and 2 P at 2.32 Å [PtCl₂P₂ square, angles 86 to 94°]", "H1, H2, H3, H4, H5, H6, H7, H8, H9, H10, H11, H12, H13, H14, H15, H16, H17, H18 and H19": "1 C at 1.09 to 1.10 Å", "C1 and C8": "2 O at 1.42 to 1.43 Å and 2 C at 1.50 to 1.52 Å", "C2 and C9": "2 H at 1.09 to 1.10 Å (108 to 109° apart) and 2 C at 1.52 Å (C–C–C 110°)", "C3, C5, C7 and C11": "3 H at 1.09 Å and 1 C at 1.50 to 1.51 Å", "C4 and C6": "1 O at 1.44 Å, 2 C at 1.51 to 1.52 Å and 1 P at 1.87 to 1.88 Å", "C10": "3 H at 1.09 Å and 1 O at 1.43 Å", "P": "1 O at 1.61 Å, 2 C at 1.87 and 1.88 Å and 1 Pt at 2.32 Å", "O1, O2 and O3": "2 C at 1.42 to 1.44 Å (112 to 117° apart)", "O4": "1 C at 1.43 Å and 1 P at 1.61 Å (C–O–P 122°)", "Cl": "1 Pt at 2.32 Å"}, "lowest_mixture_of_other_formulas": [{"formula": "CH4", "space_group": "I-43m", "share_of_atoms": 0.471, "formation_energy_eV_per_atom": -0.258, "structure_is_from": "the Materials Project"}, {"formula": "C", "share_of_atoms": 0.207}, {"formula": "H3PO4", "space_group": "P2_1/c", "share_of_atoms": 0.164, "formation_energy_eV_per_atom": -1.641, "structure_is_from": "the Materials Project"}, {"formula": "(H3O)Cl", "space_group": "R3m", "share_of_atoms": 0.137, "formation_energy_eV_per_atom": -0.969, "structure_is_from": "the Materials Project"}, {"formula": "Pt5P2", "space_group": "C2/c", "share_of_atoms": 0.018, "formation_energy_eV_per_atom": -0.434, "structure_is_from": "the Materials Project"}, {"formula": "PtP2", "space_group": "Pa-3", "share_of_atoms": 0.003, "formation_energy_eV_per_atom": -0.797, "structure_is_from": "the Materials Project"}], "energy_above_that_mixture_meV_per_atom": 172}, "measured": ["Measured at 100 K: a = 8.000 Å, b = 8.146 Å, c = 11.683 Å, α = 78.09°, β = 89.25° and γ = 65.71° (Mikhel et al., Organometallics, 2011; COD 4063914). The relaxed volume is 3.2% smaller. In the measured cell, the relaxed fractional coordinates put every atom but H within 0.17 Å of its measured place, and every H within 0.31 Å. A measured place of H is often rough, above all where it was found with X-rays, which hardly see H and put it too near the atom that it is bonded to. One P atom's nearest O in the measured crystal lies at 1.57 Å, and in the relaxed one those two lie 1.61 Å apart. Either the calculation or the measurement may be at fault, since published coordinates are often much less sure than the cell."], "notes_on_the_results": {"notes": ["DFT reaches this structure both by itself and after a learned potential has taken the relaxation's first steps. No distortion of lower symmetry was looked for, except any that an order of spins or orbitals brings, so the crystal may be unstable against one.", "The strongest bonds, judged by their lengths, form separate PtH₃₈C₂₂P₂O₈Cl₂ groups, and the shortest contact between those is H–H at 2.11 Å. Between atoms other than H it is C–O at 3.20 Å.", "The formation energy is relative to fcc Pt, H₂ molecules, graphite, black P (measured enthalpies usually start from red P or else from white P, which lies higher), O₂ molecules and Cl₂ molecules.", "No moments survive from a start with parallel spins.", "The band gap is indirect, from Γ to the zone-boundary point k = (0.5, 0, 0). The least direct gap lies at the zone-boundary point k = (0, 0.5, 0.5). Here k is in the reciprocal axes of the conventional cell."]}, "run_times": {"relaxation_and_ground_state": ["The learned potential PET-MAD, first guess at the structure, which DFT may not use (73 atoms): 65 s on 4 vCPUs (AMD EPYC).", "r²SCAN+rVV10 single point, 3 runs (73 atoms): from 6 s (12 k-points) to 25 s (18 k-points, spin-polarised) on 16 vCPUs, summing to 52 s.", "r²SCAN+rVV10 relaxation, 3 runs (73 atoms): from 26 s (18 k-points, 12 steps) to 31 s (75 k-points, 2 steps) on 16 vCPUs, summing to 88 s.", "r²SCAN+rVV10 single point with band energies, 2 runs (73 atoms, 18 k-points): 19 s (bands at 44 k-points) and 23 s (bands at 95 k-points) on 16 vCPUs (AMD EPYC).", "r²SCAN+rVV10+SOC single point with band energies, 2 runs (73 atoms, 12 k-points): 36 s (with a search for the band edges over many further k-points) and 70 s (bands at 13 k-points) on 16 vCPUs (Intel Xeon).", "Together these used 81 vCPU-minutes."]}}